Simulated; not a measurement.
{"fragment": "SiH2Cl2", "formula": "SiH2Cl2", "covered_by": "(Cp)*, 7 in the cell, or 3.9 a nm²", "abbreviations": {"Cp": "cyclopentadienyl, C5H5"}, "face": "C54-TiSi₂(111)", "about": "Part of a network of reactions for the thermal atomic layer deposition of TiSi2 on itself. The slab was cut from the crystal at rev-vdW-DF2's lattice (a = 4.805, b = 8.267, c = 8.541 Å), and is 6.9 Å thick, with its lowest 42% of atoms held and Si outermost. In rev-vdW-DF2 it had the lowest surface energy of 26 endings of 9 low-index faces that aren't polar, each in its smallest cell, at chemical potentials midway between those of the film's equilibria with its two neighbouring solids. In rev-vdW-DF2's tests of this slab with Cl, CO and an adatom, a finer k-mesh than the energies' moved an energy of adsorption by up to 0.01 eV (1.1%), a wider cell (where the site was the same) by 0.006 eV (0.5%), and more held layers by 0.04 eV (3.5%), where the percentages are of those energies' mean size. The film is taken to be this form of the crystal, though it may grow in another, or be amorphous.", "method": "Plane-wave PAW DFT in our DFT code. rev-vdW-DF2 made the structures and vibrations, from starts that learned potentials proposed, and r²SCAN+rVV10, optB88-vdW and RPBE are single points on those structures. optB88-vdW is close kin to rev-vdW-DF2, so their agreement shows little. RPBE has no dispersion, so it binds large fragments too weakly, to the slab and to each other. A star marks what is adsorbed. Energies are electronic, with no zero-point energy unless they say so. PET-MAD ran with D3 dispersion. The slab is Ti32Si64, with its lowest 40 atoms held, in a cell of 1.82 nm² by 27.5 Å, with a dipole correction. Its k-mesh is 2×2 shifted for structures and 2×2 shifted for energies, which are extrapolated from a Gaussian smearing of 0.2 eV. Each energy had a search for lower electronic states. rev-vdW-DF2's also tested for a magnet, and the other methods have spin only where it found one. In a bond or a structure the slab's atoms are marked (s) and the layer's (l), and z is from the slab's highest atom under the layer alone. Atoms count as bonded within 1.22 times the sum of their covalent radii plus 0.1 Å, and hollows of different stacking aren't told apart. Wavenumbers are with the slab held still, so by the reduced mass the stretch of a bond to one of its atoms is too low, by up to about half where that atom is much the lighter. The layer is held still too, so the stretch of a heavy atom's bond to one of its light atoms can be several times too low. The layer's copies are spectators, and whatever the equation names is added to them. Every structure has that same count, which stay whole on the slab but are arranged anew, and its energy is taken against the layer alone, as its own search arranged it, which needn't be the lowest way. What is added can squeeze the spectators into the rest of a small cell, which can cost more than on a wide face at this coverage. Only a metal atom that is added, bare or in a complex, may bond to spectators, and not if one of its ligands is their like. Any other bond to one counts as another species, and so as another step. Whether such a layer would form, or last at a process's temperature, isn't tested here.", "the_layer_alone_in_rev-vdW-DF2": {"copies_by_their_bonds": {"C to 1 Si": 6, "C to 1 Si and 1 Ti; H to 1 Ti": 1}}, "known_errors": ["Against 9 binding energies of H, O and small molecules on Ru, Rh and Ir, derived from measurements, the mean absolute error was 0.33 eV (29% of the mean size) in rev-vdW-DF2, 0.49 (43%) in r²SCAN+rVV10, 0.33 (29%) in optB88-vdW and 0.29 (25%) in RPBE. In rev-vdW-DF2, all of them were too strong. RPBE's error is mostly that of NH₃ and two alkanes, which it binds too weakly or not at all. In rev-vdW-DF2, 7 differences between them of over 0.2 eV (0.61 on average) were 25% off, and 100% had the right sign. So rev-vdW-DF2 missed our pass mark (0.2 eV and 25%, with differences under 50% off and 85% right in sign). Trends between faces are barely tested. No measured case had a halogen, a precursor or a large ligand, or was on Mo or a compound.", "That check is of clean faces. Among spectators only two values were checked, water's binding among O on Ru and CO's barrier to burning among O on Rh (with 0.44 of a layer, against the measured 0.5), and the mean absolute error was 0.18 eV (20% of the mean size) in rev-vdW-DF2, 0.33 (37%) in r²SCAN+rVV10, 0.18 (21%) in optB88-vdW and 0.27 (30%) in RPBE. These are too few for a pass.", "A lower arrangement may exist. A fragment that is no step's reactant has seldom had such a start.", "Of 161 random states and tops on covered faces, a search twice as long from another seed found one lower by over 0.1 eV for 29 (18%), by 1.12 eV at most, and only a higher one for 25. It found one for 1 of the 2 that had none.", "In 14 random cases with no spin in the narrower cells, VASP's r²SCAN+rVV10 gave the saddles' heights over their two ends within 0.008 eV of this program's on average (1.0% of their mean size), and 0.04 eV at worst."], "search": "The learned potential PET-MAD relaxed 56 starts, and then 32 changes to the lowest. The starts brought the free molecule down onto the layer or into a hole in it, or took its poses from the clean face, so a lower form may lie behind a barrier. Some were set aside, as a spectator rose out of contact with the slab (7 starts); one of the slab's atoms left its site (5 starts); two spectators came within bonding distance (2 starts); a spectator broke up (1 start). Another learned potential relaxed the lowest again. DFT relaxed 4 of the proposed structures.", "reaction": "SiH2Cl2(g) → SiH2Cl2*", "its_energy_eV": {"covered": {"rev-vdW-DF2": -0.35, "r²SCAN+rVV10": -0.37, "optB88-vdW": -0.48, "RPBE": 0.21, "range": "0.69 eV, 196% of their mean size (0.13 eV without RPBE)", "signs": "differ, but only by RPBE's"}, "clean": {"rev-vdW-DF2": -0.46, "r²SCAN+rVV10": -0.47, "optB88-vdW": -0.42, "RPBE": 0.35}}, "rise_from_the_clean_face_eV": {"rev-vdW-DF2": 0.11, "r²SCAN+rVV10": 0.1, "optB88-vdW": -0.06, "RPBE": -0.14, "range": "0.25 eV, 244% of their mean size (0.17 eV without RPBE)", "signs": "differ"}, "in_rev-vdW-DF2": {"bonded": "it lies clear of the slab", "bonded_on_the_clean_face": "Si to 2 Si and 1 Ti; H to 1 Si and 1 Ti", "bonds_to_the_slab_Å": "none, and the nearest contact is 4.87 Å", "own_bonds_Å": {"Cl1–Si2": 2.06, "Si2–H3": 1.48, "Si2–H4": 1.48, "Si2–Cl5": 2.06}, "bader_charge_e": -0.0, "bader_charges_e": {"Cl1": -0.74, "Si2": 2.75, "H3": -0.63, "H4": -0.63, "Cl5": -0.75}, "work_function_eV": {"the_layer_alone": 4.3, "with_it": 4.28}, "wavenumbers_cm-1": "18 25 38 40 51 86 179 495 550 575 689 839 918 2202 2224", "to_the_nearest_spectators_Å": ["Cl5–H(l) 2.99", "Si2–H(l) 3.24", "Cl1–H(l) 3.34"], "structure_Å": "Cl1 0.00 0.00 4.50; Si2 -1.63 -0.74 5.52; H3 -2.82 -0.68 4.64; H4 -1.79 0.05 6.77; Cl5 -1.30 -2.70 6.06; H(l) 0.93 -3.09 4.10; H(l) -2.83 1.35 3.36; H(l) 3.06 -0.99 3.60"}, "notes": ["Some of the clean face's values are from a cell of another width.", "SiH2Cl2* is bound differently on the clean face (Si to 2 Si and 1 Ti; H to 1 Si and 1 Ti), so the two faces' values are of unlike states."], "doubts": ["Some of these results are doubtful; see the notes after them."], "notes_on_the_results": {"doubts": ["In rev-vdW-DF2 2 of 5 starts of SiH2Cl2* on the clean face didn't stay as they were. The lowest of those became SiHCl2* + H*, 0.19 eV below the given state, which may be short-lived."]}, "run_times": ["a search for a fragment's layers with the learned potential PET-MAD (216 atoms): 9,488 s on 16 vCPUs (AMD EPYC).", "anneals by molecular dynamics, and relaxations with a learned potential, and not DFT (166 atoms): 108 s on one shared H100.", "relaxations with a learned potential, and not DFT, 2 runs (166 to 171 atoms): 2 to 3 s each on one shared H100.", "rev-vdW-DF2 relaxation of a slab in our DFT code, 8 runs (166 to 171 atoms): 396 to 1,315 s each on 16 vCPUs (AMD EPYC, Intel Xeon).", "rev-vdW-DF2 single point on a slab in our DFT code, with a search for lower electronic states, 4 runs (166 to 171 atoms): 188 to 464 s each on 16 vCPUs (AMD EPYC, Intel Xeon).", "a search for a fragment's poses with the learned potential PET-MAD (101 atoms): 494 s on 16 vCPUs (Intel Xeon).", "a search for a fragment's poses among spectators with the learned potential PET-MAD (171 atoms): 1,004 s on 16 vCPUs (AMD EPYC).", "r²SCAN+rVV10 single point on a slab in our DFT code, with a search for lower electronic states, 2 runs (166 to 171 atoms): 234 to 461 s each on 16 vCPUs (Intel Xeon).", "optB88-vdW single point on a slab in our DFT code, with a search for lower electronic states, 2 runs (166 to 171 atoms): 49 to 63 s each on 16 vCPUs (AMD EPYC, Intel Xeon).", "RPBE single point on a slab in our DFT code, with a search for lower electronic states, 2 runs (166 to 171 atoms): 63 to 64 s each on 16 vCPUs (Intel Xeon).", "rev-vdW-DF2 force constants of an adsorbate by finite differences in our DFT code (171 atoms): 717 s on 16 vCPUs (AMD EPYC)."]}